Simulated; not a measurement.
{"formula": "Cs3Ag2Br2Cl3", "space_group": "I4/mmm", "property": "band gap", "method": {"name": "HSE06, without phonons or spin–orbit coupling, but for the values that name the coupling", "program": "dft", "known_error": "In our tests on 80 compounds of Cu or Ag, HSE06 missed the measured gap by 0.35 eV on average, and was usually too narrow."}, "notes": ["Coordinates of k are in the reciprocal axes of the conventional cell."], "values": {"band_gap_eV": 3.11, "gap_type": "indirect", "valence_top_at": "zone-boundary point k = (0.5, 0.5, 0)", "conduction_bottom_at": "Γ", "least_direct_gap_eV": 3.98, "least_direct_gap_at": "Γ", "band_gap_with_spin_orbit_eV": 3.1}, "structure": {"cell": {"a": 5.143, "c": 27.223}, "sites": [["Cs", "2a", 0, 0, 0], ["Cs", "4e", 0, 0, 0.3642], ["Ag", "4e", 0, 0, 0.2124], ["Br", "4d", 0, 0.5, 0.25], ["Cl", "2b", 0, 0, 0.5], ["Cl", "4e", 0, 0, 0.1206]], "relaxed_in": "r²SCAN+rVV10", "starting_structure": "a calculated one from the Alexandria database"}, "ground_state": {"method": "r²SCAN+rVV10", "program": "dft", "energy_above_hull_meV_per_atom": 39, "band_gap_eV": 2.39, "magnetic_order": "none"}, "notes_on_the_results": {"notes": ["The gap with spin–orbit coupling is HSE06's, less the 0.01 eV that the coupling takes from the gap in r²SCAN on this structure."]}, "run_times": {"this_property": ["HSE06 single point with band energies (10 atoms, 25 k-points, bands at 3 k-points): 14 s on 16 vCPUs (Intel Xeon).", "r²SCAN single point, 2 runs (10 atoms): 13 s (25 k-points) and 18 s (100 k-points) on 4 vCPUs (Intel Xeon).", "r²SCAN single point with band energies, 6 runs (10 atoms, 25 k-points): from 8 s (bands at 8 k-points) to 37 s (bands at 31 k-points) on 4 vCPUs (Intel Xeon), summing to 1.9 min.", "r²SCAN+SOC single point with band energies (10 atoms, 25 k-points, with a search for the band edges over many further k-points): 14 s on 16 vCPUs (Intel Xeon).", "Together these used 17 vCPU-minutes.", "Of these, the runs added for a study of the band edges with spin–orbit coupling (methods run: r²SCAN, r²SCAN+SOC) used 14 vCPU-minutes.", "A calculation may also rest on runs that weren't added for it."]}}